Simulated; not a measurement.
{"material": "amorphous Ti₄₈La₃₅Hf₁₇ oxide", "nominal_atomic_percent": {"Hf": 6.02, "La": 12.39, "O": 64.6, "Ti": 16.99}, "how_its_cells_were_made": "The learned potential PET-MAD-S 1.6 cooled 6 melts of about 99 atoms (starting temperature 3800 to 4200 K) at 84 to 91 K/ps, with its pressure corrected to DFT's, to 45% of their starting temperature, and then to 300 K in a few ps. VASP, in r²SCAN+rVV10 without spin, then relaxed each glass's atoms and volume at 0 K. Springs kept the hot anions from pairing. So fast a quench leaves more disorder than a real glass has, and the composition may really crystallise or unmix.", "cell": "Number 5 of 6. One cell's values scatter about the glass's.", "atoms_in_the_cell": {"Hf": 6, "La": 12, "O": 64, "Ti": 17}, "structure": {"method": "A learned potential's quench, last relaxed in r²SCAN+rVV10 by our DFT code.", "cubic_cell_side_angstrom": 10.949, "positions_angstrom": {"Hf": [[8.73, 10.16, 6.9], [4.03, 2.57, 6.67], [6.5, 8.33, 5.01], [1.72, 7.62, 7.28], [1.9, 2.52, 3.36], [8.88, 2.67, 6.61]], "La": [[3.35, 10.1, 4.17], [8.74, 7.54, 1.87], [5.22, 2.91, 2.14], [6.5, 1.59, 9.68], [10.24, 0.57, 1.27], [1.34, 8.42, 1.05], [5.53, 7.7, 0.87], [2.36, 2.47, 9.61], [7.4, 5.6, 9.33], [4.17, 5.93, 4.52], [9.25, 6.22, 5.85], [4.22, 10.14, 7.97]], "O": [[4.24, 6.36, 2.2], [5.32, 6.46, 9.66], [3.38, 2.11, 0.6], [2.51, 1.06, 7.47], [3.54, 7.8, 8.18], [7.46, 9.79, 1.3], [6.32, 10.07, 9.59], [7.89, 4.43, 7.21], [6.72, 3.5, 0.0], [0.75, 4.23, 10.17], [5.61, 0.89, 0.91], [10.67, 1.8, 6.06], [8.66, 2.75, 2.09], [0.29, 1.43, 10.34], [9.94, 3.03, 8.45], [1.56, 6.0, 8.57], [9.98, 7.3, 3.77], [9.63, 6.39, 8.52], [2.86, 3.19, 5.04], [3.38, 4.75, 10.54], [5.91, 10.09, 4.07], [3.12, 4.04, 2.58], [4.67, 2.05, 8.48], [10.57, 6.79, 0.08], [8.89, 9.23, 8.68], [5.85, 4.24, 4.0], [2.26, 5.99, 5.91], [1.37, 6.01, 1.64], [10.53, 10.05, 5.77], [10.77, 1.79, 3.27], [0.72, 8.42, 8.94], [0.15, 7.64, 6.04], [6.5, 1.3, 3.35], [8.5, 0.71, 5.24], [10.03, 9.24, 0.22], [8.29, 1.12, 7.86], [9.24, 4.54, 10.63], [10.76, 0.08, 8.0], [4.49, 9.76, 1.87], [6.68, 2.42, 6.03], [1.47, 0.6, 4.77], [8.37, 8.44, 5.89], [7.81, 7.78, 10.46], [6.78, 7.79, 3.14], [0.59, 4.03, 4.31], [3.48, 1.28, 2.98], [8.66, 0.58, 10.38], [6.71, 6.28, 5.56], [2.41, 3.62, 7.48], [4.93, 4.43, 6.54], [6.65, 10.21, 6.5], [0.6, 3.44, 1.74], [4.59, 0.78, 5.76], [10.17, 10.07, 3.28], [7.17, 5.8, 1.14], [1.75, 10.69, 1.42], [3.43, 10.75, 10.1], [8.83, 3.84, 4.79], [1.61, 8.52, 3.53], [9.57, 5.12, 2.22], [4.52, 8.13, 5.27], [3.18, 7.35, 0.01], [2.2, 9.57, 6.59], [10.83, 4.66, 6.83]], "Ti": [[7.89, 9.65, 10.29], [10.12, 8.0, 9.64], [10.26, 0.57, 4.59], [3.46, 0.31, 0.89], [10.89, 4.97, 8.69], [8.11, 4.21, 1.04], [6.4, 0.71, 5.19], [9.95, 1.28, 9.1], [1.54, 4.33, 5.99], [6.53, 4.36, 5.69], [0.03, 8.62, 4.41], [6.17, 10.71, 2.25], [3.01, 5.36, 1.3], [0.03, 4.9, 0.8], [1.15, 0.24, 6.64], [9.92, 3.61, 3.3], [3.51, 6.39, 9.48]]}}, "density": {"method": "The volume that VASP's r²SCAN+rVV10 gave after the learned potential's quench.", "known_error": "It was 4% from the measured density (root mean square) in 45 oxide glasses and dense films.", "g_per_cm3": 5.79}, "thermal_conductivity": {"method": "Calculated by the harmonic theory of Allen and Feldman, in r²SCAN+rVV10 without spin, by our plane-wave PAW DFT code. That relaxed the cell's atoms again at its volume, to 0.003 eV/Å, and found its force constants by perturbation theory, at 500 eV and Γ. They were interpolated to 4×4×4 wavevectors, with the long-ranged forces of the Born charges. A mode's diffusivity sums its couplings to the others by the heat flux, and we gave that sum's delta function a Gaussian's standard deviation of 1.1 meV, which is four spacings of the lower half of the modes. The modes have Bose–Einstein statistics, and the structure is frozen at every temperature. Anharmonicity, the long free paths of sound waves, any electrons' heat and a film's interfaces are left out.", "known_error": "It usually reads low, and it failed its check on films. For about 55 bulk oxide glasses at room temperature, it gave a median 0.8 of the measured value, and 0.65 to 1.1 for eight in ten. About a quarter of those were measured as diffusivities, which we multiplied by our own heat capacities. For 19 oxide and nitride films the median was 0.8 too, but that range was 0.5 to 1.6, and it predicted the changes between one laboratory's films no better than assuming none. In–Zn and In–Ga–Zn oxides read 0.45 to 0.75, and no oxide of Hf or Zr could be checked. Other temperatures are nearly unchecked, and the cold values can be much lower still, as Si₃N₄'s was at 100 K.", "at_300_k_w_per_m_k": 0.836, "along_x_y_and_z_at_300_k_w_per_m_k": [0.814, 0.805, 0.89], "by_temperature_w_per_m_k": {"100 K": 0.398, "150 K": 0.558, "200 K": 0.681, "250 K": 0.771, "300 K": 0.836, "400 K": 0.919, "500 K": 0.965, "600 K": 0.993}}, "dielectric_response": {"method": "Perturbation theory in r²SCAN+rVV10 by our DFT code, on a shifted 2×2×2 mesh, with the ions' part from the harmonic modes at Γ. One soft mode can dominate that part in a cell.", "known_error": "These weren't themselves checked against measurements. In 356 oxide cells both constants were a median 2% above those of a method in VASP, whose static constant erred by about 25% against measured oxides. That one was 1.6 to 1.8 times too high for five of nine films with much La or Zr, and only 0.4 to 0.6 of the four highest measured constants, those of Nb₂O₅, SrTa₂O₆, LaLuO₃ and a bismuth borate.", "electronic_dielectric_constant": 4.68, "static_dielectric_constant": 28.1, "mean_born_charges_e": {"Hf": 5.23, "La": 4.39, "O": -2.56, "Ti": 4.7}}, "run_times": ["r²SCAN+rVV10 relaxation, perturbation theory with a field and Allen–Feldman sums in our DFT code (99 atoms): 664 s on 16 vCPUs (AMD EPYC)."]}